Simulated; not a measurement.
{"formula": "CsRbFe2Br8", "space_group": "P-1", "property": "band gap", "method": {"name": "HSE06, without phonons or spin–orbit coupling", "program": "dft", "known_error": "In our tests on 44 magnetic insulators of 3d metals, HSE06 missed the measured gap, mostly an edge of absorption, by 0.7 eV on average, and was usually too wide."}, "notes": ["Whether the gap is direct is judged in the zone of the magnetic cell, which is twice as large as the crystal's primitive cell and folds its bands.", "Excitations within a partly filled d shell can absorb light far below this gap.", "The remaining notes are on the crystal's structure and ground state.", "r²SCAN+U+rVV10 can choose the wrong magnetic order, or give one to a crystal that really has none."], "values": {"band_gap_eV": 3.08, "gap_type": "direct", "least_direct_gap_eV": 3.08, "sizes_of_the_largest_moments_within_atomic_spheres_μB": {"Fe": 3.93, "Br": 0.14}}, "structure": {"cell": {"a": 6.375, "b": 6.514, "c": 11.477, "alpha": 89.46, "beta": 89.19, "gamma": 71.88}, "sites": [["Cs", "1a", 0, 0, 0], ["Rb", "1b", 0, 0, 0.5], ["Fe", "2i", 0.4921, 0.4244, 0.2556], ["Br", "2i", 0.1264, 0.6188, 0.7443], ["Br", "2i", 0.2982, 0.7962, 0.2567], ["Br", "2i", 0.4134, 0.2633, 0.428], ["Br", "2i", 0.4148, 0.2714, 0.0825]], "relaxed_in": "r²SCAN+U+rVV10 (U = 2.5 eV on Fe)", "starting_structure": "a calculated one from the Alexandria database"}, "ground_state": {"method": "r²SCAN+U+rVV10", "program": "dft", "energy_above_hull_meV_per_atom": 33, "band_gap_eV": 2.3, "magnetic_order": "antiferromagnetic"}, "notes_on_the_results": {"notes": ["The remaining notes are on the crystal's structure and ground state.", "The crystal's relaxation began in space group C2/m with 12 atoms in the primitive cell, and didn't keep that symmetry."]}, "run_times": {"this_property": ["HSE06 single point with band energies (24 atoms, 8 k-points, bands at 6 k-points, spin-polarised): 55 s on 32 vCPUs (Intel Xeon)."]}}